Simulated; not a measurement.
{"formula": "NiPdPtZn", "space_group": "I-4m2", "property": "plasma frequency and Fermi velocity", "method": {"name": "r²SCAN", "program": "The DFT code and BoltzTraP2 26.3.1", "known_error": "In our tests on 28 metals, its plasma frequencies missed the measured ones by 13% in the median and were mostly too high, most of all in the magnets Fe and FeSn, at 1.7 and 2.6 times the measured."}, "notes": ["BoltzTraP2 interpolated the bands from 330 irreducible k-points. The sums over the Fermi surface are at 300 K, without spin–orbit coupling. The plasma frequency is Drude's, unscreened. All electrons are taken to have one mean free path λ, which isn't calculated. Correlations that make electrons heavier are left out.", "These are the figures of the magnetic order that is given, and can change much with that order.", "The remaining notes are on the crystal's structure and ground state.", "r²SCAN can give a metal moments that are too large, or that the real one lacks, and can choose the wrong order."], "structure": {"cell": {"a": 3.954, "c": 6.93}, "sites": [["Ni", "2a", 0, 0, 0], ["Pd", "2c", 0, 0.5, 0.25], ["Pt", "2d", 0, 0.5, 0.75], ["Zn", "2b", 0, 0, 0.5]], "relaxed_in": "r²SCAN", "starting_structure": "a calculated one from the Alexandria database"}, "values": {"plasma_frequency_eV": 5.55, "rms_fermi_velocity_1e5_m_per_s": 4.75, "resistivity_times_mean_free_path_1e-16_ohm_m2": 11.2, "lowest_plasma_frequency_eV": 5.25, "highest_plasma_frequency_eV": 6.1, "resistivity_times_mean_free_path_along_best_axis_1e-16_ohm_m2": 11.1, "resistivity_times_mean_free_path_along_worst_axis_1e-16_ohm_m2": 11.3, "spin_polarisation_of_current_percent": 62}, "ground_state": {"method": "r²SCAN", "program": "dft", "energy_above_hull_meV_per_atom": 41, "magnetic_order": "ferromagnetic"}, "notes_on_the_results": {"notes": ["The plasma frequency is 5.25 eV in the ab plane and 6.10 along c, with a root mean square of 5.55.", "The resistivity times λ is 11.1 × 10⁻¹⁶ Ω m² in the ab plane and 11.3 along c, with a harmonic mean of 11.2.", "The mean plasma frequency is 5.00 eV for the majority spin and 2.41 eV for the minority spin, which add in squares. In these sums the two spins have 0.11 and 0.60 states per eV and atom, with root-mean-square velocities of 10.8 and 2.24 × 10⁵ m/s. With one relaxation time, the current's spin polarisation is 62%, in favour of the majority spin."]}, "run_times": {"this_property": ["r²SCAN single point with band energies, 3 runs (4 atoms, 3,888 k-points, spin-polarised): from 18 s (bands at 163 k-points) to 22 s (bands at 330 k-points) on 16 vCPUs (AMD EPYC), summing to 60 s.", "BoltzTraP2, band interpolation and Boltzmann transport, 2 runs (4 atoms, 9 bands): 16 s (163 irreducible k-points) and 17 s (330 irreducible k-points) on 4 vCPUs (AMD EPYC).", "Together these used 18 vCPU-minutes."]}}